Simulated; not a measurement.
{"fragment": "Ru(CO)3", "formula": "RuC3O3", "face": "RuAl(100)", "about": "Part of a network of reactions for the thermal atomic layer deposition of RuAl on itself. The slab was cut from the crystal at rev-vdW-DF2's lattice (a = 2.993 Å), and is 8.8 Å thick, with its lowest 57% of atoms held and Al outermost. In rev-vdW-DF2 it had the lowest surface energy of 8 endings of 5 low-index faces that aren't polar, each in its smallest cell, at chemical potentials midway between those of the film's equilibria with its two neighbouring solids. In rev-vdW-DF2's tests of this slab with Cl, CO and an adatom, a finer k-mesh than the energies' moved an energy of adsorption by up to 0.02 eV (0.9%), a wider cell (where the site was the same) by 0.02 eV (0.9%), and more held layers by 0.02 eV (1.2%), where the percentages are of those energies' mean size.", "method": "Plane-wave PAW DFT. rev-vdW-DF2 made the structures and vibrations, from starts that learned potentials proposed, and r²SCAN+rVV10, optB88-vdW and RPBE are single points on those structures. optB88-vdW is close kin to rev-vdW-DF2, so their agreement shows little, and RPBE has no dispersion, so it binds large fragments too weakly. A star marks what is adsorbed. Each fragment is alone in its cell on a clean face, where a film that grows is crowded and rough. Energies are electronic, with no zero-point energy unless they say so. The slab is Al48Ru36, with its lowest 48 atoms held, in a cell of 1.07 nm² by 25 Å, with a dipole correction. Its k-mesh is 2×2 shifted for structures and 3×3 for energies, which are extrapolated from a Gaussian smearing of 0.2 eV. Each energy had a search for lower electronic states. rev-vdW-DF2's also tested for a magnet, and the other methods have spin only where it found one. Free molecules and solids were relaxed in rev-vdW-DF2 too, in cells and meshes of their own, and each method has one cutoff for them and the slab. Atoms count as bonded within 1.22 times the sum of their covalent radii plus 0.1 Å, and hollows of different stacking aren't told apart. Wavenumbers are with the slab held still, so by the reduced mass the stretch of a bond to one of its atoms is too low, by up to about half where that atom is much the lighter.", "search": "The learned potential PET-MAD relaxed 112 starts, which were made by docking it at random sites. It then tried 96 changes to the lowest. Another learned potential relaxed 144 more starts. DFT relaxed 2 of the proposed structures.", "known_errors": ["Against 9 binding energies of H, O and small molecules on Ru, Rh and Ir, derived from measurements, the mean absolute error was 0.33 eV (29% of the mean size) in rev-vdW-DF2, 0.49 (43%) in r²SCAN+rVV10, 0.33 (29%) in optB88-vdW and 0.29 (25%) in RPBE. In rev-vdW-DF2, all of them were too strong. RPBE's error is mostly that of NH₃ and two alkanes, which it binds too weakly or not at all. In rev-vdW-DF2, 7 differences between them of over 0.2 eV (0.61 on average) were 25% off, and 100% had the right sign. So rev-vdW-DF2 missed our pass mark (0.2 eV and 25%, with differences under 50% off and 85% right in sign). Trends between faces are barely tested. No measured case had a halogen, a precursor or a large ligand, or was on Mo or a compound.", "In all 26 whole reactions that were checked against tabulated enthalpies (of metal halides, carbonyls and RuO₄), all four methods put the way from the gaseous precursor to the film too far uphill, by a mean 1.6 to 1.9 eV a molecule (47% to 57% of the mean size). Their spread doesn't show this error, and how it's shared among the steps is unknown.", "A random 75 early fragments were searched again, about three times as hard and from another seed. In rev-vdW-DF2 that found a state over 0.1 eV lower (3% of a mean formation energy) in 6 of them, by at most 0.8 eV. The larger ones among them had had about 50 to 65 starts on PET-MAD, where later ones have 112."], "formation_energy_eV": {"reaction": "Ru(solid) + 3 CH4(g) + 3 H2O(g) → Ru(CO)3* + 9 H2(g)", "rev-vdW-DF2": 3.38, "r²SCAN+rVV10": 4.14, "optB88-vdW": 3.05, "RPBE": 3.94, "range": "1.09 eV, 30% of their mean size (1.09 eV without RPBE)", "signs": "agree"}, "in_rev-vdW-DF2": {"bonded": "Ru to 4 Al and 1 Ru", "bonds_to_the_slab_Å": {"Ru1–Al(s)": [2.65, 2.65, 2.65, 2.65], "Ru1–Ru(s)": [3.07]}, "own_bonds_Å": {"Ru1–C2": 1.92, "C2–O3": 1.17, "Ru1–C4": 1.91, "C4–O5": 1.17, "Ru1–C6": 1.91, "C6–O7": 1.17}, "bader_charge_e": -1.82, "bader_charges_e": {"Ru1": -0.6, "C2": 0.71, "O3": -1.13, "C4": 0.73, "O5": -1.14, "C6": 0.74, "O7": -1.15}, "work_function_eV": {"clean": 3.36, "with_it": 4.72}, "d_band_centre_of_the_bonded_atoms_when_clean_eV": -1.24, "largest_move_of_a_slab_atom_Å": 0.11, "wavenumbers_cm-1": "16 55 57 75 80 91 120 121 154 329 367 381 469 472 485 493 502 557 1891 1894 1935", "structure_Å": "Ru1 0.00 0.00 1.75; C2 1.67 0.27 2.65; O3 2.59 0.40 3.35; C4 -1.08 1.34 2.57; O5 -1.77 2.08 3.16; C6 -0.60 -1.62 2.56; O7 -1.01 -2.55 3.13; Ru(s) 0.00 0.00 -1.32; Al(s) -0.40 2.03 0.09; Al(s) 2.03 0.41 0.09; Al(s) -2.04 -0.40 0.10; Al(s) 0.42 -2.03 0.09"}, "run_times": ["a search for a fragment's poses with the learned potential PET-MAD (91 atoms): 674 s on 16 vCPUs (AMD EPYC).", "relaxations with a learned potential, and not DFT (91 atoms): 17 s on one shared H100.", "rev-vdW-DF2 relaxation of a slab, 3 runs (84 to 91 atoms): 28 to 276 s each on 16 vCPUs (AMD EPYC).", "rev-vdW-DF2 single point on a slab, with a search for lower electronic states, 3 runs (84 to 91 atoms): 19 to 324 s each on 16 vCPUs (AMD EPYC).", "r²SCAN+rVV10 single point on a slab, with a search for lower electronic states, 2 runs (84 to 91 atoms): 89 to 158 s each on 16 vCPUs (AMD EPYC).", "optB88-vdW single point on a slab, with a search for lower electronic states, 2 runs (84 to 91 atoms): 42 to 66 s each on 16 vCPUs (AMD EPYC).", "RPBE single point on a slab, with a search for lower electronic states, 2 runs (84 to 91 atoms): 21 to 42 s each on 16 vCPUs (AMD EPYC).", "rev-vdW-DF2 force constants of an adsorbate by finite differences in the DFT code, 2 runs (91 atoms): 350 to 498 s each on 16 vCPUs (AMD EPYC)."]}